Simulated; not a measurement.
{"formula": "Na2AgAsS4", "space_group": "I-4", "property": "refractive index and optical absorption", "method": {"name": "r²SCAN+rVV10 by independent particles, moved to HSE06's gap, without excitons, local fields, phonons or spin–orbit coupling", "program": "dft", "known_error": "In our tests on 54 crystals with direct gaps over 1.2 eV, it missed the refractive index measured below the gap by 3% on average, while Abbe numbers were about a quarter too high, and absorption near the edge was often only half the measured."}, "notes": ["Local fields, which are strong in a molecule or a molecular ion, would lower the index most along its bonds, and can halve the birefringence.", "The onsets share the error of HSE06's gap. In our tests on 80 compounds of Cu or Ag, HSE06 missed the measured gap by 0.35 eV on average, and was usually too narrow.", "Coordinates of k are in the reciprocal axes of the conventional cell.", "The remaining notes are on the crystal's structure and ground state.", "r²SCAN+rVV10 puts Cu's and Ag's filled d levels too high, so such a compound's gap is typically 0.6 to 1.1 eV too narrow, and can close."], "caution": "The crystal's structure or ground state is in some doubt; see the notes after the results.", "structure": {"cell": {"a": 7.064, "c": 7.253}, "sites": [["Na", "2a", 0, 0, 0], ["Na", "2c", 0, 0.5, 0.25], ["Ag", "2b", 0, 0, 0.5], ["As", "2d", 0, 0.5, 0.75], ["S", "8g", 0.1687, 0.31, 0.5797]], "relaxed_in": "r²SCAN+rVV10", "starting_structure": "a calculated one from the Alexandria database"}, "values": {"refractive_index_at_long_wavelengths": 2.27, "electronic_permittivity": 5.15, "refractive_index_at_589_nm": 2.44, "refractive_index_at_589_nm_by_polarisation": {"across c": 2.5, "along c": 2.31}, "birefringence_at_long_wavelengths": 0.138, "birefringence_at_589_nm": 0.19, "abbe_number": null, "onset_of_direct_absorption_at_1_per_μm_eV": 2.45, "onset_above_band_gap_eV": 0.31, "onset_of_direct_absorption_at_10_per_μm_eV": 3.0, "direct_absorption_at_589_nm_per_μm": 0, "efficiency_of_an_ideal_solar_cell_0.5_μm_thick_by_direct_absorption_percent": 12.7}, "ground_state": {"method": "r²SCAN+rVV10", "program": "dft", "energy_above_hull_meV_per_atom": 30, "magnetic_order": "none"}, "notes_on_the_results": {"notes": ["Every transition is moved up by 0.74 eV, which makes the least direct gap 2.14 eV, as in HSE06. That is also its band gap.", "The transition across r²SCAN+rVV10's least direct gap, at the zone-boundary point k = (0, 0, 1), is forbidden or nearly so: its Kane energy 2|p|²/m is under 0.01 eV. The first transition at that point whose mean Kane energy is 1 eV or more lies 2.29 eV higher.", "Direct absorption that is under 1 per μm, but can still matter in a thick piece, begins at the least direct gap of 2.14 eV.", "Some polarisation reaches 1 per μm at 2.39 eV, and at 2.75 eV all of them do, a spread of 0.36 eV. By axis, it is first reached at 2.39 eV across c and 2.75 eV along c.", "Up to 9 eV, the mean ε₂, smoothed by 0.1 eV, has peaks of 2.9 at 3.1 eV, 4.9 at 4.3 eV, 8.7 at 6.1 eV and 7.4 at 7.7 eV.", "The mean index rises by 0.1654 from 656 to 486 nm, for an Abbe number of 8.7, which doesn't count, since the crystal absorbs at or near those wavelengths.", "Sunlight (AM1.5G) offers 11.7 mA/cm² above the band gap of 2.14 eV, of which a film 500 nm thick on a mirror, with no reflection at its front, absorbs 7.6. With only the radiative loss of a perfect absorber with that gap, a film's efficiency would be 12.7%.", "The remaining notes are on the crystal's structure and ground state.", "The crystal's relaxation moved far from the starting structure."]}, "run_times": {"this_property": ["HSE06 single point with band energies (8 atoms, 108 k-points, bands at 2 k-points): 35 s on 16 vCPUs (Intel Xeon).", "r²SCAN+rVV10 single point with independent-particle optics (8 atoms, 96 k-points, 48-point k-mesh for the optics, 73 bands, k·p interpolation between the k-points): 43 s on 4 vCPUs (Intel Xeon).", "r²SCAN+rVV10 single point with independent-particle optics (8 atoms, 96 k-points, 1 k-point for the optics, 13 empty bands): 42 s on 4 vCPUs (Intel Xeon).", "Together these used 15 vCPU-minutes."]}}